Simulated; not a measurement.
{"material": "Sc(0001) on CaMoO₄(001) (scheelite structure)", "family": "metal films on ceramics with which they would react", "design": {"metal": "Sc(0001)", "substrate": "CaMoO4(001)"}, "interface": "Sc(0001) on CaMoO₄(001) (scheelite structure)", "metal_structure": "hcp", "model": "A clean film on a clean face, at 0 K. It is strained to a common cell with at least six of its atoms to a layer, and never to a smaller one or a multiple of that, even where the two lattices match, so it usually meets the face at many different sites. The work of adhesion is the work to part them, or twice the metal's surface energy if that is less. The contact angle follows from it by the Young–Dupré equation.", "method": "r²SCAN+rVV10 with PAW at 450 eV, in the DFT code. The learned potential PET-MAD searched for the face's reconstruction and the film's placing, and DFT relaxed the lowest that it found, with the ceramic's lower half held and the film's outer layers rigid. There is no dipole correction. Each material's crystal and surface energy, and an insulator's band edges, were calculated once beforehand, and aren't among this design's timed runs.", "check_against_measurements": {"summary": "This method failed its check. On 45 pairs that would react, changes in the work of adhesion were 1.3 J/m² from those of liquid drops, mostly read at second hand, where 0.45 was allowed and predicting none gives 0.94. Under half of the large changes had the right sign. The drops' works were divided by 0.78, for temperature. A real drop lies on the products of its reaction, while this film lies on the unreacted crystal. The angle was not scored, and the height and any barrier are unchecked.", "properties": {}}, "known_limit": "The work to part is the strained film's, while the metal's surface energy is the unstrained one. The contact angle, the cap on the work of adhesion and any interface energy therefore mix the two, and may be biased where the strain changes the film's area by over 5%, as it does in this cell. The size of that bias wasn't calculated.", "warnings": ["A barrier below about 1 eV may be no barrier at all, since r²SCAN's Fermi level stops near its own conduction edge, which lies up to 0.8 eV below HSE06's.", "There is no Hubbard U, and no spin unless the metal is a magnet, so electrons that pass to the oxide's cations are poorly described."], "caution": "Some of these results are doubtful; see the notes after them.", "work_of_adhesion_J_per_m2": 3.0, "work_to_part_J_per_m2": 3.43, "work_to_part_before_sides_relax_J_per_m2": 10.54, "work_to_part_by_PET_MAD_J_per_m2": 3.17, "given_back_as_sides_relax_J_per_m2": {"film": 0.3, "ceramic": 6.81}, "contact_angle_degrees": 0, "metal_surface_energy_J_per_m2": 1.5, "ceramic_surface_energy_mean_of_both_faces_J_per_m2": 0.72, "first_layer_above_highest_ceramic_atom_angstrom": 0.61, "first_layer_to_nearest_ceramic_atom": {"Sc–O": {"least_angstrom": 1.97, "mean_angstrom": 2.05, "film_atoms": 15, "film_atoms_near_the_least": 15, "near_means_within_angstrom": 0.35}, "Sc–Ca": {"least_angstrom": 2.89, "mean_angstrom": 3.42, "film_atoms": 15, "film_atoms_near_the_least": 5, "near_means_within_angstrom": 0.35}, "Sc–Mo": {"least_angstrom": 2.61, "mean_angstrom": 3.05, "film_atoms": 15, "film_atoms_near_the_least": 8, "near_means_within_angstrom": 0.35}}, "in_the_top_angstrom_of_a_cell_of_the_bare_face": "2 O and 1 Mo", "area_angstrom2": 135.3, "film_principal_strains": [-0.0087, -0.0461], "angle_as_laid_between_film_shortest_in_plane_bond_and_face_shortest_repeat_degrees": 12.5, "k_mesh": [2, 2, 1], "electron_barrier_with_HSE06_edges_eV": 0.51, "ceramic_HSE06_gap_on_its_mesh_eV": 4.86, "barrier_range_over_the_middle_atoms_eV": 1.2, "barrier_definition": "The bulk's HSE06 conduction edge, lined up on the electrostatic potential at the slab's middle atoms, less the slab's r²SCAN+rVV10 Fermi level. The range is the span of those atoms' line-ups. That span is between single sites of a thin, relaxed slab, and isn't the mean's error. In 173 test designs the innermost atoms alone moved the mean by at most about 0.25 eV.", "bulk_HSE06_and_r2SCAN_edges_seconds_on_16_CPUs": 61, "crystals": ["CaMoO₄ is indexed in I41/a, with a = 5.202 Å, c = 11.306 Å, as DFT relaxed it. It started from the Crystallography Open Database's entry 1570754, which PET-MAD relaxed first."], "structure_relaxed_by_PET_MAD": {"cell_angstrom": [[5.202, 10.404, 0.0], [-10.404, 5.202, 0.0], [0.0, 0.0, 30.931]], "elements": ["O", "O", "O", "O", "O", "O", "O", "O", "O", "O", "Ca", "Ca", "Ca", "Ca", "Ca", "Mo", "Mo", "Mo", "Mo", "Mo", "O", "O", "O", "O", "O", "O", "O", "O", "O", "O", "O", "O", "O", "O", "O", "O", "O", "O", "O", "O", "Ca", "Ca", "Ca", "Ca", "Ca", "Mo", "Mo", "Mo", "Mo", "Mo", "O", "O", "O", "O", "O", "O", "O", "O", "O", "O", "O", "O", "O", "O", "O", "O", "O", "O", "O", "O", "Ca", "Ca", "Ca", "Ca", "Ca", "Mo", "Mo", "Mo", "Mo", "Mo", "O", "O", "O", "O", "O", "O", "O", "O", "O", "O", "O", "O", "O", "O", "O", "O", "O", "O", "O", "O", "Ca", "Ca", "Ca", "Ca", "Ca", "Mo", "Mo", "Mo", "Mo", "Mo", "O", "O", "O", "O", "O", "O", "O", "O", "O", "O", "Sc", "Sc", "Sc", "Sc", "Sc", "Sc", "Sc", "Sc", "Sc", "Sc", "Sc", "Sc", "Sc", "Sc", "Sc", "Sc", "Sc", "Sc", "Sc", "Sc", "Sc", "Sc", "Sc", "Sc", "Sc", "Sc", "Sc", "Sc", "Sc", "Sc", "Sc", "Sc", "Sc", "Sc", "Sc", "Sc", "Sc", "Sc", "Sc", "Sc", "Sc", "Sc", "Sc", "Sc", "Sc", "Sc", "Sc", "Sc", "Sc", "Sc", "Sc", "Sc", "Sc", "Sc", "Sc", "Sc", "Sc", "Sc", "Sc", "Sc"], "positions_angstrom": [[-4.335, 8.962, 5.501], [-4.335, 14.164, 5.501], [0.867, 3.76, 5.501], [0.867, 8.962, 5.501], [-4.335, 3.76, 5.501], [-0.864, 6.645, 5.5], [-0.864, 11.847, 5.5], [-6.066, 6.645, 5.5], [-6.066, 11.847, 5.5], [-0.864, 1.443, 5.5], [-2.6, 5.202, 6.517], [-2.6, 10.404, 6.517], [-7.802, 5.202, 6.517], [-7.802, 10.404, 6.517], [2.602, 10.404, 6.517], [-5.2, 7.803, 6.484], [-5.2, 13.005, 6.484], [0.002, 2.601, 6.484], [0.002, 7.803, 6.484], [-5.2, 2.601, 6.484], [-1.29, 8.691, 7.385], [-6.492, 3.489, 7.385], [-6.492, 8.691, 7.385], [3.912, 8.691, 7.385], [-1.29, 3.489, 7.385], [-3.909, 6.914, 7.385], [-3.909, 12.116, 7.385], [-9.111, 6.914, 7.385], [1.293, 6.914, 7.385], [1.293, 12.116, 7.385], [-3.95, 9.563, 8.304], [-3.95, 14.765, 8.304], [1.252, 4.361, 8.304], [1.252, 9.563, 8.304], [-3.95, 4.361, 8.304], [-1.25, 6.042, 8.304], [-1.25, 11.244, 8.304], [-6.452, 6.042, 8.304], [-6.452, 11.244, 8.304], [-1.25, 0.84, 8.304], [-2.6, 7.803, 9.239], [-2.6, 13.005, 9.239], [-7.802, 7.803, 9.239], [2.602, 7.803, 9.239], [-2.6, 2.601, 9.239], [-5.201, 5.202, 9.254], [-5.201, 10.404, 9.254], [-10.403, 5.202, 9.254], [0.001, 5.202, 9.254], [0.001, 10.404, 9.254], [-0.794, 9.142, 10.218], [-5.996, 3.94, 10.218], [-5.996, 9.142, 10.218], [4.408, 9.142, 10.218], [-0.794, 3.94, 10.218], [-4.408, 6.464, 10.218], [-4.408, 11.666, 10.218], [-9.61, 6.464, 10.218], [0.794, 6.464, 10.218], [0.794, 11.666, 10.218], [-1.794, 6.336, 11.242], [-1.726, 11.633, 11.332], [-6.938, 6.334, 11.156], [-7.069, 11.696, 11.338], [-1.806, 1.218, 11.236], [-3.318, 8.918, 11.225], [-3.398, 14.315, 11.191], [1.942, 3.709, 11.352], [1.288, 9.796, 12.142], [-3.371, 3.973, 11.282], [-5.296, 7.763, 11.966], [-5.241, 13.043, 12.018], [-0.069, 2.538, 12.007], [-0.046, 7.732, 12.144], [0.018, 13.076, 11.901], [-2.662, 5.239, 12.314], [-2.614, 10.3, 12.11], [-7.788, 5.144, 12.154], [-7.834, 10.337, 12.22], [2.69, 10.81, 12.655], [-1.654, 9.651, 13.544], [-6.687, 4.208, 13.294], [-6.525, 9.822, 13.436], [3.607, 9.237, 13.355], [-1.736, 4.111, 13.489], [-4.107, 5.987, 13.062], [-4.055, 11.037, 12.822], [-9.068, 6.042, 12.997], [1.096, 5.75, 13.004], [1.448, 12.132, 13.491], [-3.122, 9.366, 16.382], [-4.108, 13.468, 14.096], [1.809, 4.593, 15.779], [1.039, 8.231, 14.191], [-4.001, 4.145, 16.247], [-1.563, 6.903, 13.836], [-1.159, 12.042, 16.336], [-6.647, 7.168, 13.871], [-6.361, 12.322, 15.792], [-1.36, 1.483, 13.938], [-5.438, 5.457, 14.816], [-4.839, 10.94, 14.848], [-5.143, 15.477, 14.586], [-0.231, 5.261, 14.767], [0.157, 10.6, 14.574], [-1.719, 8.118, 15.23], [-2.819, 13.485, 15.446], [-7.075, 8.503, 15.003], [2.608, 8.344, 15.001], [-2.586, 2.676, 15.04], [-1.771, 6.297, 16.445], [-3.786, 12.129, 16.658], [-7.978, 7.259, 16.437], [1.72, 7.511, 16.876], [1.804, 11.397, 16.124], [-0.243, 9.195, 16.356], [-6.748, 4.267, 16.584], [-5.997, 9.688, 16.492], [3.757, 9.704, 16.374], [-0.845, 3.253, 16.192], [-1.535, 10.251, 17.417], [-2.307, 13.041, 17.975], [-5.317, 13.528, 17.196], [-8.681, 14.769, 17.176], [-0.067, 15.398, 17.856], [-3.083, 15.884, 17.327], [-6.685, 16.92, 17.102], [0.658, 12.716, 17.092], [1.958, 17.944, 17.412], [-1.188, 18.383, 17.668], [-4.276, 18.934, 17.168], [2.996, 14.878, 17.258], [0.752, 20.858, 17.742], [-2.334, 21.478, 16.978], [-5.446, 22.906, 17.445], [0.606, 10.571, 20.092], [-0.401, 13.625, 20.325], [-3.624, 14.348, 20.288], [-6.676, 15.11, 20.13], [1.726, 16.098, 20.242], [-1.529, 16.698, 20.272], [-4.617, 17.498, 20.073], [-7.747, 18.2, 20.053], [3.761, 18.566, 20.197], [0.605, 19.102, 20.28], [-2.511, 19.897, 20.148], [-5.578, 20.629, 20.086], [-2.55, 11.149, 20.379], [-5.642, 11.902, 20.226], [-3.491, 23.081, 20.042], [-1.16, 9.942, 22.839], [-2.201, 13.063, 22.839], [-5.322, 13.756, 22.839], [-8.443, 14.45, 22.839], [-0.12, 15.49, 22.839], [-3.241, 16.184, 22.839], [-6.362, 16.878, 22.839], [0.92, 12.369, 22.839], [1.961, 17.918, 22.839], [-1.16, 18.612, 22.839], [-4.282, 19.305, 22.839], [3.001, 14.797, 22.839], [0.92, 21.039, 22.839], [-2.201, 21.733, 22.839], [-5.322, 22.426, 22.839], [0.574, 10.52, 25.431], [-0.467, 13.641, 25.431], [-3.588, 14.334, 25.431], [-6.709, 15.028, 25.431], [1.614, 16.068, 25.431], [-1.507, 16.762, 25.431], [-4.628, 17.456, 25.431], [-7.75, 18.149, 25.431], [3.695, 18.496, 25.431], [0.574, 19.19, 25.431], [-2.548, 19.883, 25.431], [-5.669, 20.577, 25.431], [-2.548, 11.213, 25.431], [-5.669, 11.907, 25.431], [-3.588, 23.004, 25.431]]}, "structure_relaxed_by_DFT": {"cell_angstrom": [[5.202, 10.404, 0.0], [-10.404, 5.202, 0.0], [0.0, 0.0, 30.931]], "elements": ["O", "O", "O", "O", "O", "O", "O", "O", "O", "O", "Ca", "Ca", "Ca", "Ca", "Ca", "Mo", "Mo", "Mo", "Mo", "Mo", "O", "O", "O", "O", "O", "O", "O", "O", "O", "O", "O", "O", "O", "O", "O", "O", "O", "O", "O", "O", "Ca", "Ca", "Ca", "Ca", "Ca", "Mo", "Mo", "Mo", "Mo", "Mo", "O", "O", "O", "O", "O", "O", "O", "O", "O", "O", "O", "O", "O", "O", "O", "O", "O", "O", "O", "O", "Ca", "Ca", "Ca", "Ca", "Ca", "Mo", "Mo", "Mo", "Mo", "Mo", "O", "O", "O", "O", "O", "O", "O", "O", "O", "O", "O", "O", "O", "O", "O", "O", "O", "O", "O", "O", "Ca", "Ca", "Ca", "Ca", "Ca", "Mo", "Mo", "Mo", "Mo", "Mo", "O", "O", "O", "O", "O", "O", "O", "O", "O", "O", "Sc", "Sc", "Sc", "Sc", "Sc", "Sc", "Sc", "Sc", "Sc", "Sc", "Sc", "Sc", "Sc", "Sc", "Sc", "Sc", "Sc", "Sc", "Sc", "Sc", "Sc", "Sc", "Sc", "Sc", "Sc", "Sc", "Sc", "Sc", "Sc", "Sc", "Sc", "Sc", "Sc", "Sc", "Sc", "Sc", "Sc", "Sc", "Sc", "Sc", "Sc", "Sc", "Sc", "Sc", "Sc", "Sc", "Sc", "Sc", "Sc", "Sc", "Sc", "Sc", "Sc", "Sc", "Sc", "Sc", "Sc", "Sc", "Sc", "Sc"], "positions_angstrom": [[-4.335, 8.962, 5.501], [-4.335, 14.164, 5.501], [0.867, 3.76, 5.501], [0.867, 8.962, 5.501], [-4.335, 3.76, 5.501], [-0.864, 6.645, 5.5], [-0.864, 11.847, 5.5], [-6.066, 6.645, 5.5], [-6.066, 11.847, 5.5], [-0.864, 1.443, 5.5], [-2.6, 5.202, 6.517], [-2.6, 10.404, 6.517], [-7.802, 5.202, 6.517], [-7.802, 10.404, 6.517], [2.602, 10.404, 6.517], [-5.2, 7.803, 6.484], [-5.2, 13.005, 6.484], [0.002, 2.601, 6.484], [0.002, 7.803, 6.484], [-5.2, 2.601, 6.484], [-1.29, 8.691, 7.385], [-6.492, 3.489, 7.385], [-6.492, 8.691, 7.385], [3.912, 8.691, 7.385], [-1.29, 3.489, 7.385], [-3.909, 6.914, 7.385], [-3.909, 12.116, 7.385], [-9.111, 6.914, 7.385], [1.293, 6.914, 7.385], [1.293, 12.116, 7.385], [-3.95, 9.563, 8.304], [-3.95, 14.765, 8.304], [1.252, 4.361, 8.304], [1.252, 9.563, 8.304], [-3.95, 4.361, 8.304], [-1.25, 6.042, 8.304], [-1.25, 11.244, 8.304], [-6.452, 6.042, 8.304], [-6.452, 11.244, 8.304], [-1.25, 0.84, 8.304], [-2.6, 7.803, 9.239], [-2.6, 13.005, 9.239], [-7.802, 7.803, 9.239], [2.602, 7.803, 9.239], [-2.6, 2.601, 9.239], [-5.201, 5.202, 9.254], [-5.201, 10.404, 9.254], [-10.403, 5.202, 9.254], [0.001, 5.202, 9.254], [0.001, 10.404, 9.254], [-0.794, 9.142, 10.218], [-5.996, 3.94, 10.218], [-5.996, 9.142, 10.218], [4.408, 9.142, 10.218], [-0.794, 3.94, 10.218], [-4.408, 6.464, 10.218], [-4.408, 11.666, 10.218], [-9.61, 6.464, 10.218], [0.794, 6.464, 10.218], [0.794, 11.666, 10.218], [-1.789, 6.335, 11.107], [-1.736, 11.656, 11.313], [-6.945, 6.298, 11.156], [-7.104, 11.771, 11.297], [-1.851, 1.252, 11.234], [-3.365, 8.933, 11.19], [-3.368, 14.302, 11.202], [1.948, 3.674, 11.272], [1.131, 9.913, 12.28], [-3.345, 4.019, 11.289], [-5.318, 7.746, 12.006], [-5.234, 13.05, 12.009], [-0.12, 2.589, 12.046], [-0.119, 7.733, 12.122], [0.018, 13.117, 11.916], [-2.614, 5.314, 12.311], [-2.67, 10.324, 12.071], [-7.81, 5.157, 12.205], [-7.873, 10.347, 12.106], [2.622, 10.852, 12.665], [-1.767, 9.633, 13.514], [-6.778, 4.104, 13.382], [-6.639, 9.804, 13.405], [3.566, 9.243, 13.23], [-1.654, 4.133, 13.398], [-4.129, 5.992, 13.009], [-4.121, 11.077, 12.759], [-9.189, 6.054, 12.897], [0.991, 5.671, 12.839], [1.397, 12.213, 13.455], [-3.184, 9.438, 16.294], [-4.228, 13.48, 14.089], [1.815, 4.591, 15.696], [1.082, 8.039, 14.067], [-3.989, 4.232, 16.231], [-1.635, 6.852, 13.668], [-1.124, 12.051, 16.209], [-6.728, 7.056, 13.806], [-6.351, 12.323, 15.738], [-1.418, 1.479, 13.91], [-5.418, 5.397, 14.747], [-4.863, 10.89, 14.787], [-5.165, 15.509, 14.51], [-0.213, 5.343, 14.697], [0.095, 10.627, 14.441], [-1.795, 8.125, 15.12], [-2.745, 13.524, 15.233], [-7.088, 8.45, 14.918], [2.638, 8.302, 14.812], [-2.61, 2.759, 15.013], [-1.772, 6.314, 16.306], [-3.777, 12.156, 16.518], [-7.944, 7.284, 16.391], [1.654, 7.489, 16.645], [1.806, 11.44, 16.022], [-0.231, 9.237, 16.184], [-6.711, 4.277, 16.514], [-6.016, 9.708, 16.451], [3.784, 9.705, 16.257], [-0.846, 3.3, 16.063], [-1.542, 10.246, 17.252], [-2.331, 13.063, 17.772], [-5.342, 13.546, 17.056], [-8.683, 14.77, 16.949], [-0.065, 15.424, 17.782], [-3.071, 15.916, 17.227], [-6.704, 16.96, 16.964], [0.683, 12.748, 17.012], [1.931, 17.966, 17.238], [-1.194, 18.424, 17.568], [-4.302, 18.939, 17.041], [3.036, 14.916, 17.202], [0.737, 20.914, 17.625], [-2.368, 21.51, 16.883], [-5.46, 22.971, 17.287], [0.633, 10.59, 19.977], [-0.408, 13.626, 20.245], [-3.6, 14.401, 20.218], [-6.669, 15.164, 19.999], [1.751, 16.125, 20.193], [-1.516, 16.736, 20.194], [-4.6, 17.552, 19.999], [-7.717, 18.271, 19.995], [3.779, 18.607, 20.123], [0.629, 19.129, 20.209], [-2.471, 19.961, 20.073], [-5.522, 20.686, 19.998], [-2.538, 11.217, 20.273], [-5.629, 11.985, 20.135], [-3.47, 23.134, 19.933], [-1.168, 9.979, 22.756], [-2.208, 13.101, 22.756], [-5.33, 13.794, 22.756], [-8.451, 14.488, 22.756], [-0.128, 15.528, 22.756], [-3.249, 16.222, 22.756], [-6.37, 16.915, 22.756], [0.913, 12.407, 22.756], [1.953, 17.956, 22.756], [-1.168, 18.649, 22.756], [-4.289, 19.343, 22.756], [2.994, 14.835, 22.756], [0.913, 21.077, 22.756], [-2.208, 21.771, 22.756], [-5.33, 22.464, 22.756], [0.566, 10.557, 25.349], [-0.474, 13.679, 25.349], [-3.596, 14.372, 25.349], [-6.717, 15.066, 25.349], [1.606, 16.106, 25.349], [-1.515, 16.8, 25.349], [-4.636, 17.493, 25.349], [-7.757, 18.187, 25.349], [3.687, 18.534, 25.349], [0.566, 19.227, 25.349], [-2.555, 19.921, 25.349], [-5.676, 20.615, 25.349], [-2.555, 11.251, 25.349], [-5.676, 11.945, 25.349], [-3.596, 23.042, 25.349]]}, "work_of_adhesion_is_capped": "The calculated work to part is larger than the metal's own work of cohesion, so the work of adhesion is the latter. The work to part is the interface's, and a margin of under about 0.1 J/m² doesn't settle which would break first.", "notes_on_the_results": {"warnings": ["This interface has reacted: the film has pulled 3 O out of place, breaking each one's shortest bond to the ceramic. So these works are not those of an intact interface.", "The ceramic's top, from which the height is taken, is at its highest O, and 0.81 Å above the bare face's. Of the atoms in its outer 1 Å, 15 of 15 O have risen by 0.18 to 2.34 Å and 3 of 5 Mo have risen by 0.16 to 0.38 Å. The rest have kept their heights within 0.1 Å.", "The ceramic itself would cleave for less than the work of adhesion, at 1.44 J/m².", "In every placing that PET-MAD tried, some atom left its layer, so this interface is not abrupt.", "By PET-MAD's energies of known phases, these two would react, by 1.18 eV an atom. This is their contact before any new phase has grown."]}, "run_times": ["search of a film's placings with PET-MAD (180 atoms): 631 s on 16 vCPUs (AMD EPYC).", "r²SCAN+rVV10 relaxation of a slab, 6 runs (60 to 180 atoms): 33 to 1,952 s each on 16 vCPUs (Intel Xeon).", "r²SCAN+rVV10 levels of a slab (180 atoms): 174 s on 16 vCPUs (Intel Xeon)."]}